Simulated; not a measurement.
{"formula": "CuNiF4", "space_group": "P2_1/c", "property": "altermagnetism and spin splitting", "method": {"name": "r²SCAN+U (U = 3 eV on Cu and 2.4 eV on Ni)", "program": "dft", "known_error": "Its classing of a given order agreed with a second analysis for all 137 antiferromagnets in our tests, and r²SCAN overstated the largest splitting by 40% in the one metal that we set against photoemission (Yang et al., arXiv:2405.12575)."}, "notes": ["A mean splitting is over a k-mesh with points where symmetry allows no splitting, which in our tests made it typically 5% too low, and can hide most of a small one.", "The remaining notes are on the crystal's structure and ground state.", "In our tests on five chlorides and bromides, the gap in r²SCAN with a U was up to 1.5 eV too narrow. We have tested no fluoride, whose gap may be several eV too narrow.", "r²SCAN+U can choose the wrong magnetic order, or give one to a crystal that really has none.", "Where Cu is beyond divalent, the gap and the moments can be false: r²SCAN with a U gave both to LaCuO₃, whose films are paramagnetic metals (Wang et al., arXiv:2504.07369, 2025)."], "structure": {"cell": {"a": 5.489, "b": 4.601, "c": 5.678, "beta": 110.64}, "sites": [["Cu", "2a", 0, 0, 0], ["Ni", "2d", 0.5, 0, 0.5], ["F", "4e", 0.1594, 0.2061, 0.3758], ["F", "4e", 0.3461, 0.6972, 0.6622]], "relaxed_in": "r²SCAN+U (U = 3 eV on Cu and 2.4 eV on Ni)", "starting_structure": "a guess, made by putting other elements into another crystal's structure, and relaxing or resizing it with learned potentials"}, "values": {"is_altermagnet": true, "largest_spin_moment_within_a_sphere_μB": 1.74, "wave_type": "d", "mean_splitting_in_the_top_1_eV_of_filled_states_eV": 0.037, "mean_splitting_in_the_bottom_1_eV_of_empty_states_eV": 0.013, "largest_splitting_in_those_filled_states_eV": 0.204, "is_clearly_below_other_sorts_of_order": true, "best_other_order_less_best_altermagnet_meV_per_magnetic_atom": 2.2}, "ground_state": {"method": "r²SCAN+U", "program": "dft", "energy_above_hull_meV_per_atom": 1, "magnetic_order": "antiferromagnetic"}, "notes_on_the_results": {"notes": ["In the calculated order, spins are parallel out to 3.18 Å, and opposed in all of the Cu–Ni pairs at 3.58 Å and in all of the Cu–Cu pairs at 3.65 Å. The real crystal's pattern can be another.", "It is an altermagnet, of d-wave type. No translation or inversion takes one spin's atoms to the other's, but a twofold screw rotation does. So the two spins' bands are split, with a sign that changes across two surfaces through Γ. Of the orders that were searched, the best that isn't an altermagnet lies 2.2 meV per Cu or Ni atom higher. That compares the best order of each sort on the structure and k-points of the search's rougher runs, and so leaves out what each gains by relaxing. An order that alternates from cell to cell is no altermagnet. For each of the 7 distinct ways to double the cell, the one that is most like this order was also run, with no atom moved from this order's own relaxed structure. The lowest of those, which alternates across the (001) planes, lies 2.3 meV per Cu or Ni atom higher. The energy that is given for the best other order counts the lowest of the doubled cells too.", "The splittings leave out spin–orbit coupling, and are between each band and the same band of the other spin at its k-point. The largest splitting found in the top 1 eV of the filled states is 0.20 eV, between −0.79 and −0.59 eV from the valence top, at a point near k = (0.2, 0.3, −0.18). Bands are paired in order of energy, which understates a splitting where they cross. Here k is in the reciprocal axes of the conventional cell."]}, "run_times": {"this_property": ["r²SCAN+U single point, 8 runs (spin-polarised): from 17 s (12 atoms, 192 k-points) to 37 s (24 atoms, 96 k-points) on 16 vCPUs (AMD EPYC), summing to 3.6 min."]}}